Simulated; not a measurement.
{"formula": "RaSrPdF6", "space_group": "Aea2", "property": "refractive index and optical absorption", "method": {"name": "r²SCAN by independent particles, moved to HSE06's gap, without excitons, local fields, phonons or spin–orbit coupling", "program": "dft", "known_error": "In our tests on 54 crystals with direct gaps over 1.2 eV, it missed the refractive index measured below the gap by 3% on average, while Abbe numbers were about a quarter too high, and absorption near the edge was often only half the measured."}, "notes": ["If this gap lies between the filled and the empty d levels of Pd, excitations within that shell can absorb light far below it.", "The onsets share the error of HSE06's gap. We have no test on such crystals, and in our tests on nine compounds of Pd, Pt or Ir without moments, none an oxide, fluoride or chloride, HSE06 missed the measured gap by 0.3 eV on average, either way.", "Coordinates of k are in the reciprocal axes of the conventional cell.", "The remaining notes are on the crystal's structure and ground state.", "Nearly all the compounds of Ra from which the hull is built are copies of like elements' compounds, so a missing competing phase is likelier than usual.", "In our tests on compounds of Rh, Ir, Pd, Pt or Au with oxygen or a halogen, the gap in r²SCAN was typically 30 to 50% narrower than HSE06's, which may itself be too wide."], "caution": "Some of these results are doubtful; see the notes after them.", "structure": {"cell": {"a": 6.05, "b": 6.055, "c": 17.212}, "sites": [["Ra", "4a", 0, 0, 0], ["Sr", "4a", 0, 0, 0.3219], ["Pd", "4a", 0, 0, 0.6698], ["F", "8b", 0.1598, 0.1595, 0.5869], ["F", "8b", 0.1639, 0.1636, 0.7513], ["F", "8b", 0.2469, 0.2565, 0.4031]], "relaxed_in": "r²SCAN", "starting_structure": "a guess, made by putting other elements into another crystal's structure, with its cell estimated from like compounds, by learned potentials and a fit to DFT's volumes"}, "values": {"refractive_index_at_long_wavelengths": 1.56, "electronic_permittivity": 2.43, "refractive_index_at_589_nm": 1.57, "refractive_index_at_589_nm_by_polarisation": {"along a": 1.56, "along b": 1.56, "along c": 1.59}, "birefringence_at_long_wavelengths": 0.031, "birefringence_at_589_nm": 0.034, "abbe_number": 63, "onset_of_direct_absorption_at_1_per_μm_eV": 4.39, "onset_above_band_gap_eV": 0.36, "onset_of_direct_absorption_at_10_per_μm_eV": 6.73, "direct_absorption_at_589_nm_per_μm": 0, "efficiency_of_an_ideal_solar_cell_0.5_μm_thick_by_direct_absorption_percent": 0.0}, "ground_state": {"method": "r²SCAN", "program": "dft", "energy_above_hull_meV_per_atom": 26, "magnetic_order": "none"}, "notes_on_the_results": {"notes": ["Every transition is moved up by 1.92 eV, which makes the least direct gap 4.06 eV, as in HSE06. The band gap in HSE06 is 4.03 eV, and without phonons nothing is absorbed between the two.", "The transition across r²SCAN's least direct gap, at the zone-boundary point k = (0.5, 0.5, 0.5), is forbidden or nearly so: its Kane energy 2|p|²/m is under 0.01 eV. No transition at that point up to 3.0 eV higher has a mean Kane energy of 1 eV.", "Direct absorption that is under 1 per μm, but can still matter in a thick piece, begins at the least direct gap of 4.06 eV.", "Some polarisation reaches 1 per μm at 4.39 eV, but from 4.51 to 6.67 eV none does, and only at 6.70 eV do they all. By axis, it is first reached at 4.39 eV along a, 4.39 eV along b and 6.70 eV along c. In between, the strongest absorption falls back to 0.00 per μm, at 5.00 eV.", "Up to 11 eV, the mean ε₂, smoothed by 0.1 eV, has peaks of 1.1 at 7.6 eV and 4.1 at 8.6 eV.", "A weaker band lies below the main absorption, and the onset at 1 per μm may be either's."]}, "run_times": {"this_property": ["HSE06 single point with band energies (18 atoms, 36 k-points, bands at 4 k-points): 31 s on 32 vCPUs (Intel Xeon).", "r²SCAN single point with independent-particle optics, 2 runs (18 atoms, 75 k-points): 65 s (1 k-point for the optics, 58 empty bands) and 12 min (94 empty bands, k·p interpolation between the k-points) on 4 vCPUs (Intel Xeon).", "Together these used 69 vCPU-minutes."]}}